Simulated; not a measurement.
{"property": "adsorption energy", "adsorbate": "MoOCl4", "adsorbate_name": "tetrachlorooxomolybdenum", "adsorbate_formula": "Cl4MoO", "surface": "bare monoclinic HfO₂(-111)", "series": ["Adsorption of compounds of Mo on bare monoclinic HfO₂(-111), changing the ligands", "Adsorption of MoOCl4 on bare oxides, changing the oxide", "Adsorption of MoOCl4 on monoclinic HfO₂(-111), changing how the surface is ended"], "definition": "The energy of the slab with one adsorbate, less those of the relaxed clean slab and the free adsorbate, so that a negative one means binding. It has no zero-point, thermal or spin–orbit term.", "method": "Plane-wave PAW DFT, with a dipole correction and Gaussian smearing of 0.01 eV, extrapolated to none. r²SCAN+rVV10 relaxed the slabs at a cutoff of 570 eV with the Γ point. rev-vdW-DF2, RPBE-D3, HSE06-D3 and ωB97M-V are self-consistent single points on those structures, at 510 eV (570 for ωB97M-V). D3 is the dftd3 library's, with zero damping for RPBE and Becke–Johnson damping for HSE06. The free adsorbate is in a box, at Γ. The DFT code's cutoffs are the middle of a smooth edge, and its single points have its search for lower electronic states. The slab's runs have no spin, and that with the adsorbate was tested for a magnetic state.", "slab": "The slab was cut from the bulk crystal, with 3 trilayers, of which the lowest is held. Its back is bare and relaxed. Its cell has 72 O and 36 Hf, and one adsorbate on one side, which is 0.76 per nm².", "search": "The learned potential PET-MAD with D3 and another learned potential proposed poses from 208 starts and 48 further moves. DFT took a few steps in 10 trials, and went on to relax 5. The search was for the whole molecule, and didn't look for its reactions, whose products may lie much lower. Starts were put in contact, so a barrier may lie between the gas and a structure here.", "known_errors": "Against 25 measured energies of small molecules on bare MgO, TiO₂ and ZnO, r²SCAN+rVV10 passed our check. It missed them by 0.12 eV on average (20% of their mean), always binding too strongly, and changes between like cases by 0.08 eV (23%). The other methods' errors in the energies were 9% in rev-vdW-DF2, 17% in RPBE-D3, 24% in HSE06-D3 and 19% in ωB97M-V. None of those adsorbates had Cl or Mo, so this case counts as unchecked. In 76 adsorptions of molecules on silicon and, less often, its oxide and nitride, mostly weak ones, the mean differences from our values corrected to CCSD(T) were 8% (0.05 eV) for r²SCAN+rVV10, 10% for rev-vdW-DF2, 12% for ωB97M-V, 15% for RPBE-D3 and 17% for HSE06-D3. In 70 random cases, two searches that were at least as thorough as this one differed by over 0.05 eV in five (by up to 1.2 eV, or about 50%), and in a sixth only one of them found a minimum with the molecule whole. So a lower structure is missed in a few per cent or more. In 25 cases, 1.3 to 2 times the area moved the energy by 0.02 eV on average (1%), and 0.19 at most. In 27 cases on nine crystalline faces, a slab half as thick again moved it by 0.01 eV on average (1%) and 0.08 at most, but on rutile TiO₂(110) the thickness moved it by up to 0.3 eV (12%).", "adsorption_energy_eV": {"r²SCAN+rVV10": -3.11, "rev-vdW-DF2": -2.63, "RPBE-D3": -2.65, "HSE06-D3": -3.43, "ωB97M-V": -3.29}, "agreement": "The 5 functionals agree on the sign. They span 0.80 eV, or 26% of r²SCAN+rVV10's value.", "log10_of_the_desorption_rate_per_s": {"about": "Only an estimate, which takes the binding energy for the barrier. Its prefactor of 1e16 per second is assumed, and could be off by two or three powers of ten. Each 0.1 eV of error in the energy is about another, and r²SCAN+rVV10 mostly binds too strongly, so the true rate is probably higher, and may lie outside the range. A reaction may come first.", "150 °C": {"r²SCAN+rVV10": -21, "range_over_the_functionals": [-25, -15]}, "300 °C": {"r²SCAN+rVV10": -11, "range_over_the_functionals": [-14, -7]}}, "in_r²SCAN+rVV10": {"geometry": {"about": "A bond here is a distance within 0.4 Å of the sum of two covalent radii, or 0.3 Å with H.", "binding": "Its Mo is bonded to 1 O of the surface; 2 of its Cl are each bonded to 1 Hf of the surface.", "bonds_to_the_surface": {"adsorbate Mo (which had bonds to 4 Cl and 1 O) to surface O (which had bonds to 2 Hf)": {"ang": [1.84], "bond_index_ICOBI": [1.05]}, "adsorbate Cl (which had bonds to 1 Mo) to surface Hf (which had bonds to 6 O)": {"ang": [2.54, 2.65], "bond_index_ICOBI": [0.58, 0.45]}}, "height_of_its_lowest_Cl_over_the_outermost_O_ang": 1.25, "its_most_changed_bonds_free_and_adsorbed_ang": {"Mo–Cl": [[2.289, 2.691], [2.289, 2.602], [2.289, 2.277], [2.289, 2.285]], "Mo–O": [[1.651, 1.663]]}, "largest_move_in_the_slab_but_for_H_ang": {"O": 0.31}, "shortest_distance_to_its_periodic_images_ang": 7.74}, "parts_of_the_energy_eV": {"straining_the_slab": 2.1, "straining_the_adsorbate": 2.63, "joining_the_two_in_those_shapes": -7.84}, "rVV10's_term_within_the_whole_eV": -0.6, "bader_charges_e": {"net_on_the_adsorbate's_atoms": -0.37, "at_its_closest_bonds_before_and_after": {"adsorbate Mo (which had bonds to 4 Cl and 1 O)": [2.39, 2.52], "surface O (which had bonds to 2 Hf)": [-1.25, -1.13], "adsorbate Cl (which had bonds to 1 Mo)": [-0.44, -0.66], "surface Hf (which had bonds to 6 O)": [2.69, 2.71]}}, "dipole_of_the_free_adsorbate_debye": 0.21, "shift_of_the_vacuum_level_on_adsorption_eV": 0.68, "vibrations": {"about": "Harmonic and unscaled. The slab is fixed but for atoms bonded to the adsorbate (unless 6.5 or more times as heavy as their partner), so some modes are partly the slab's. The zero-point change is with all of it fixed. The adsorbed list has only modes with over 12% of their kinetic energy on the adsorbate, so it may lack the Mo–O stretching against the surface, in which mostly the slab's lighter atom moves. Modes against the surface are rough, and those under 100 cm⁻¹ aren't listed.", "free_per_cm": [1054, 408, 406, 394, 307, 260, 259, 224, 175, 158, 157], "adsorbed_per_cm": [1020, 435, 398, 378, 336, 283, 272, 255, 228, 216, 199, 195, 178, 159, 156, 143, 142, 119, 115, 105], "change_of_zero_point_energy_on_adsorption_eV": 0.03}, "other_relaxed_structures": [{"binding": "Its Mo is bonded to 1 O of the surface; its O is bonded to 1 Hf of the surface; 2 of its Cl are each bonded to 1 Hf of the surface.", "closest_bonds": ["adsorbate Mo (which had bonds to 4 Cl and 1 O) to surface O (which had bonds to 2 Hf), 1.83 Å", "adsorbate O (which had bonds to 1 Mo) to surface Hf (which had bonds to 6 O), 2.29 Å"], "energy_from_the_same_zero_eV": -2.98}, {"binding": "It is split into Cl3MoO (bonded to the surface's Hf and O) and Cl (bonded to the surface's Hf). Within the adsorbate 1 Mo–Cl bond opened.", "energy_from_the_same_zero_eV": -3.04}], "structure": {"about": "In Å, from the slab's nearest atom, with z along the outward normal.", "cell_ang": [[11.87, 0.0, 0.0], [-4.945, 11.033, 0.0], [0.0, 0.0, 30.0]], "adsorbate": ["Mo 0.38 0.17 1.79", "O 2.01 -0.11 1.87", "Cl -2.19 0.93 1.55", "Cl 0.96 2.63 1.18", "Cl -0.37 -1.92 2.34", "Cl 0.05 1.08 3.86"], "nearest_atoms_of_the_slab": ["O 0.00 0.00 0.00", "Hf -1.93 0.84 -0.97", "Hf 1.38 2.94 -1.42", "O 2.68 -1.06 -0.62", "O -2.98 2.72 -0.63", "O -0.62 2.36 -1.32", "O 3.38 2.53 -0.76", "O -2.98 -1.15 -0.70", "O 0.25 4.73 -1.21", "O -0.34 -2.56 -1.13", "Hf 3.88 0.52 -1.26", "O 1.80 0.96 -2.03", "Hf 0.91 -1.02 -1.70"]}}, "orbital_levels_from_the_vacuum_eV": {"about": "A thin slab's edges differ from a thick crystal's, and may be those of either face. An empty level within 1.2 eV of the vacuum is left out.", "r²SCAN+rVV10": {"clean_slab_over_the_whole_zone": {"highest_filled": -6.84, "lowest_empty": -2.36}, "free_adsorbate": {"highest_filled": -7.88, "lowest_empty": -6.22}, "clean_slab_on_the_mesh": {"highest_filled": -6.86, "lowest_empty": -2.3}, "with_the_adsorbate_on_the_mesh": {"highest_filled": -7.54, "lowest_empty": -5.71, "shares_of_those_on_the_adsorbate": [0.0, 0.83]}}, "HSE06": {"clean_slab_over_the_whole_zone": {"highest_filled": -7.52, "lowest_empty": -1.91}, "free_adsorbate": {"highest_filled": -8.49, "lowest_empty": -6.0}, "with_the_adsorbate_on_the_mesh": {"highest_filled": -8.23, "lowest_empty": -5.44, "shares_of_those_on_the_adsorbate": [0.0, 0.84]}}}, "runs_below": "They are those on the slab with its adsorbate, and any that ran out of memory. The references' had like inputs, and are left out with their warnings. The first steps were stopped after six on purpose, which the DFT code can call a failure.", "run_times": ["relaxations with a learned potential, and not DFT (114 atoms): 28 s on one shared H100.", "search for poses with the learned potential PET-MAD-S 1.6.0 and D3 (114 atoms): 857 s on 16 vCPUs (Intel Xeon).", "r²SCAN+rVV10 first steps from several poses in the DFT code, 3 runs (114 atoms): 248 to 717 s each on 8 vCPUs (Intel Xeon).", "r²SCAN+rVV10 relaxation (114 atoms): 273 s on 8 vCPUs (Intel Xeon).", "r²SCAN+rVV10 forces at displaced structures, for vibrations, in the DFT code (114 atoms): 3,540 s on 8 vCPUs (Intel Xeon).", "r²SCAN+rVV10 single point, 4 runs (114 atoms): 493 to 1,749 s each on 8 vCPUs (AMD EPYC, Intel Xeon).", "rev-vdW-DF2 and RPBE single points (114 atoms): 72 s on 8 vCPUs (AMD EPYC).", "HSE06 single point (114 atoms): 717 s on 8 vCPUs (AMD EPYC).", "ωB97M-V single point (114 atoms): 2,621 s on 8 vCPUs (AMD EPYC)."]}